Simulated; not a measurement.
{"property": "migration barrier of a dopant or an impurity", "host": "TiO2", "host_structure": "rutile", "guest": "Si", "defect": "interstitial Si", "charge": 4, "unpaired_electrons": 0, "choice_of_charge": "A rough first look in r²SCAN tried the charges +4, +2 and 0, and set aside +2 and 0, for which it had no lowest form that held its carriers. This one was taken as the only one left. It needn't be the stable one at a given Fermi level.", "definition": "The highest point of the lowest path that was found on which the guest can travel without end in at least one direction, counted from the defect's lowest form (a form is a relaxed local minimum), at a fixed charge and spin. As for diffusion in equilibrium, the path needn't pass through that form, though a guest that starts there has to get out of it first. The guest may take a host atom's site while that atom stays beside it (within 3.3 Å for the lowest form, unless the path has a lower one, and about 4.5 Å on the way, or 0.3 Å more in the larger cell). It leaves out the energy to form the defect, and any trapping at others.", "method": "Plane-wave PAW DFT in our DFT code, on the host's r²SCAN lattice, with the supercell fixed and all atoms free. Forms were relaxed from many starts and joined by climbing-image elastic bands, in r²SCAN at 420 eV, in 72 sites with one mean-value k-point. The search then went on from its low forms and hops in 270 sites with one mean-value k-point. In all it took 95 relaxations and 80 bands in r²SCAN. r²SCAN's barrier is from single points on the deciding structures, at 520 eV with 2×2×2 k-points. HSE06's adds to each of those the change from r²SCAN to HSE06 in the 72-site cell, where both relaxed the forms and the bands. HSE06 had no search of its own. The barrier has no spin polarisation. Single points at 420 eV, with the searches' k-points, then tested the lowest form and the highest saddle against r²SCAN's triplet and, if that lay under 2.5 eV above, against a start with opposite spins. Warnings about magnetism can come from those. A charged cell has a uniform background, and no correction, which would nearly cancel in a barrier. There is no zero-point, thermal, spin–orbit or added dispersion term.", "known_errors": "Against measured barriers of interstitials, r²SCAN missed 13 in covalent semiconductors, mostly silicon, by 0.11 eV on average (at worst 0.75 too low); 5 of H, Li and He in TiO₂, SnO₂ and In₂O₃ by 0.42 eV on average (at worst 1.15 too low); and 10 loosely measured ones, most in nitrides, by 0.43 eV on average (at worst 1.15 too low). HSE06 did about as well. None was of a halogen or in HfO₂, ZrO₂ or Al₂O₃, and a measured barrier can include trapping or be along a harder direction. The search can miss a lower form or path. A second one, with other random starts and twice the effort, moved 3 of 97 barriers by over 0.1 eV. VASP, on the same structures, came within 0.02 eV of 18 r²SCAN barriers of closed-shell defects in hosts with a gap, on average, and 0.11 at worst.", "migration_barrier_eV": {"r2SCAN": 0.25, "HSE06": 0.25}, "r2SCAN_barrier_is_for_travel": "along [0 0 1]", "directions": {"about": "These are r²SCAN's as relaxed, and those by extent count from form A. Directions and planes are in the conventional cell, and stand for their equivalents, which together may span more dimensions than one path does. All but the lowest had a lighter search, and so are upper bounds.", "r2SCAN_barriers_by_extent_of_travel_eV": {"along [0 0 1]": 0.25, "in all three dimensions": 1.72}}, "path": {"about": "Structures and energies here are r²SCAN's as relaxed, before the final single points, and energies count from form A. A letter stands for all of a form's copies by symmetry, and a hop may be taken either way. Up to five of the lowest forms are listed, with those on the path. Other atoms than those named may lie well off their sites.", "forms": {"A": {"r2SCAN_energy_eV": 0.0, "is": "Si between the sites. Nearest to the guest are 4 O at 1.63 Å."}, "B": {"r2SCAN_energy_eV": 0.12, "is": "Si between the sites. Nearest to the guest are 6 O at 1.70 to 1.85 Å."}, "C": {"r2SCAN_energy_eV": 1.02, "is": "Si 0.7 Å from a site of Ti, with a displaced Ti atom 2.8 Å from it. Nearest to the guest are 4 O at 1.61 to 1.71 Å."}, "D": {"r2SCAN_energy_eV": 1.24, "is": "Si 0.3 Å from a site of Ti, with a displaced Ti atom 3.0 Å from it. Nearest to the guest are 5 O at 1.67 to 1.79 Å."}, "E": {"r2SCAN_energy_eV": 1.57, "is": "Si on a site of Ti, with a displaced Ti atom 3.3 Å from it. Nearest to the guest are 6 O at 1.80 to 1.85 Å."}}, "hops": [{"hop": 1, "between": ["B", "A"], "largest_moves": "Si by 0.7 Å", "r2SCAN_energies_along_it_eV": [0.12, 0.13, 0.25, 0.09, 0.0], "is_the_highest": true}], "a_sequence_of_hops_that_repeats": [1, 1], "at_the_highest_saddle": "Nearest to the guest are 4 O at 1.66 to 1.71 Å."}, "r2SCAN_as_relaxed_by_sites_in_the_supercell_eV": {"72": 0.18, "270": 0.25, "72, for the larger cell's form and saddle": 0.15}, "structures": {"about": "The cells are the host's r²SCAN ones. The atoms are those within 4.5 Å of the guest, in Å from it, as r²SCAN relaxed them. The saddle needn't lie beside the lowest form.", "space_group": "P4_2/mnm (136)", "conventional_cell_ang": [[4.597, 0.0, 0.0], [0.0, 4.597, 0.0], [0.0, 0.0, 2.953]], "supercell_ang": [[13.791, 0.0, 0.0], [0.0, 13.791, 0.0], [0.0, 0.0, 14.767]], "lowest_form": ["Si 0.00 0.00 0.00", "O 1.23 -0.81 0.71", "O 0.81 1.23 -0.71", "O -0.81 -1.23 -0.71", "O -1.23 0.81 0.71", "Ti 2.64 0.03 -0.82", "Ti -2.64 -0.03 -0.82", "Ti -0.03 2.63 0.83", "Ti 0.03 -2.63 0.83", "O 1.46 -0.90 -2.18", "O -1.46 0.90 -2.18", "O -0.90 -1.46 2.19", "O 0.90 1.45 2.19", "Ti -0.07 2.38 -2.29", "Ti 0.07 -2.38 -2.29", "Ti -2.38 -0.08 2.30", "Ti 2.38 0.08 2.30", "O 0.90 -3.20 -0.74", "O -0.90 3.20 -0.74", "O 3.20 0.90 0.74", "O -3.20 -0.90 0.74", "O -0.87 -1.38 -3.67", "O 0.87 1.38 -3.67", "O 1.38 -0.87 3.68", "O -1.38 0.87 3.68", "O -3.23 -0.92 -2.27", "O 3.23 0.92 -2.27", "O 0.93 -3.23 2.27", "O -0.93 3.23 2.27", "O 1.42 3.73 0.73", "O -1.42 -3.73 0.73", "O 3.74 -1.42 -0.73", "O -3.74 1.42 -0.73", "Ti 2.20 -0.04 -3.70", "Ti -2.20 0.05 -3.70", "Ti -0.04 -2.20 3.71", "Ti 0.05 2.20 3.70", "O 1.40 3.67 -2.19", "O -1.40 -3.67 -2.19", "O 3.67 -1.40 2.19", "O -3.67 1.40 2.19"], "highest_saddle": ["Si 0.00 0.00 0.00", "O 1.37 -0.88 -0.30", "O -1.37 0.89 -0.30", "O -0.73 -1.16 1.01", "O 0.74 1.17 1.00", "O -0.76 -1.27 -1.62", "O 0.78 1.29 -1.63", "Ti 0.04 -2.66 -0.32", "Ti -0.03 2.67 -0.32", "Ti -2.55 -0.01 1.25", "Ti 2.56 0.02 1.25", "Ti -2.47 -0.01 -1.82", "Ti 2.48 0.03 -1.82", "O 1.45 -0.89 2.65", "O -1.45 0.90 2.65", "O -3.21 -0.91 -0.29", "O 3.21 0.92 -0.29", "O 0.90 -3.21 1.22", "O -0.90 3.22 1.22", "Ti 0.09 -2.28 2.74", "Ti -0.09 2.30 2.74", "O 1.42 -0.87 -3.23", "O -1.41 0.89 -3.23", "O 0.90 -3.23 -1.83", "O -0.90 3.24 -1.82", "Ti -0.01 -2.14 -3.21", "Ti 0.01 2.16 -3.21", "O -1.43 -3.71 -0.29", "O 1.43 3.73 -0.29", "O 3.73 -1.39 1.18", "O -3.73 1.41 1.18", "O -3.19 -0.94 2.68", "O 3.19 0.95 2.68", "O 3.70 -1.39 -1.76", "O -3.70 1.40 -1.76", "O -0.87 -1.37 4.13", "O 0.88 1.38 4.13"]}, "warnings_in_any_run_including_those_set_aside": {"cutoff_below_recommended": "The cutoff of 420 eV is below the recommended 500 eV.", "lost_moment": "An atom or the cell lost its initial magnetic moment.", "neb_end_point": "The first end point is at least 0.119 eV higher than another geometry on the same side of the energy maximum, so the barrier from this end point is underestimated.", "no_starting_moments": "The calculation may have missed a lower-energy magnetic state."}, "run_times": ["a first look at one charge, with several r²SCAN relaxations side by side, in our DFT code (73 atoms): 212 s on 16 vCPUs (AMD EPYC).", "a stretch of the search, which is many r²SCAN relaxations and elastic bands, in our DFT code, 4 runs (73 to 271 atoms): 1,813 to 7,093 s each on 16 vCPUs (AMD EPYC).", "r²SCAN single point, in our DFT code, 2 runs (73 atoms): 11 to 15 s each on 16 vCPUs (AMD EPYC).", "r²SCAN single point, at the higher cutoff and on the finer mesh, in our DFT code, 3 runs (271 atoms): 300 to 392 s each on 16 vCPUs (AMD EPYC).", "relaxations in r²SCAN and then in HSE06, in our DFT code, 2 runs (73 atoms): 63 to 70 s each on 16 vCPUs (AMD EPYC).", "elastic bands in r²SCAN and then in HSE06, with their ends' relaxations, in our DFT code (73 atoms): 234 s on 16 vCPUs (AMD EPYC).", "HSE06 single point, in our DFT code (73 atoms): 45 s on 16 vCPUs (AMD EPYC).", "r²SCAN single points that test a closed shell against spin-polarised states, in our DFT code, 3 runs (73 to 271 atoms): 28 to 706 s each on 16 vCPUs (AMD EPYC)."]}